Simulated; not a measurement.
{"series": "AlN with n Mg on cation sites and n Ti on cation sites, in a cell of 48 formula units, as a film at -3% strain", "what_changes": "the number n", "about": "These values are gathered from the members' own records, and the series may have further members that aren't given here. A pair of members is compared in the methods that have both. The methods disagree on it if two put it in opposite orders, each by more than any stated margin, and it's otherwise too close to tell if one is within that margin. Signs are counted likewise. A percentage is null where the mean size is within the margin. Agreement between methods doesn't show that they're right.", "quantities": [{"quantity": "the wurtzite phase's gap, in eV", "methods_and_checks": ["DFT, from structures that the learned potential PET-MAD proposed. Each semilocal functional has its own relaxations, and any other method is a single point on those of r²SCAN+rVV10. A film is a bulk cell, strained from its own composition's stress-free wurtzite phase. The gap counts a defect's level. The nearest checks against measurements follow. The HSE06 gap, against AlScN, AlBN, AlYN and ZnMgO films: 12% off on 13 values (mark 10%); the changes are 39% off; 7 of 8 go the right way. This missed our marks."], "members": [{"member": "n = 0 (Al48N48)", "r²SCAN+rVV10": 5.31, "r²SCAN": 5.32, "PBEsol": 4.49, "LDA": 4.72, "HSE06": 6.08, "G₀W₀@r²SCAN": 6.89}, {"member": "n = 4 (Al40Mg4Ti4N48)", "r²SCAN+rVV10": 2.32, "r²SCAN": 2.32, "PBEsol": 2.0, "LDA": 1.99, "HSE06": 3.24}, {"member": "n = 8 (Al32Mg8Ti8N48)", "r²SCAN+rVV10": 1.7, "r²SCAN": 1.71, "PBEsol": 1.44, "LDA": 1.42, "HSE06": 2.6}], "agreement": {"margin": 0.03, "all methods": {"on_each_member's_sign": {"agree": 3, "disagree": 0}, "on_each_pair's_order": {"agree": 3, "disagree": 0}}, "r²SCAN against r²SCAN+rVV10": {"on_each_member's_sign": {"agree": 3, "disagree": 0}, "on_each_pair's_order": {"agree": 3, "disagree": 0}, "mean_difference": 0.00667, "mean_absolute_difference_as_percent_of_the_mean_size": 0.2, "mean_absolute_difference_in_changes_between_members_as_percent_of_their_mean_size": 0.3}, "PBEsol against r²SCAN+rVV10": {"on_each_member's_sign": {"agree": 3, "disagree": 0}, "on_each_pair's_order": {"agree": 3, "disagree": 0}, "mean_difference": -0.467, "mean_absolute_difference_as_percent_of_the_mean_size": 15.0, "mean_absolute_difference_in_changes_between_members_as_percent_of_their_mean_size": 15.5}, "LDA against r²SCAN+rVV10": {"on_each_member's_sign": {"agree": 3, "disagree": 0}, "on_each_pair's_order": {"agree": 3, "disagree": 0}, "mean_difference": -0.4, "mean_absolute_difference_as_percent_of_the_mean_size": 12.9, "mean_absolute_difference_in_changes_between_members_as_percent_of_their_mean_size": 8.6}, "HSE06 against r²SCAN+rVV10": {"on_each_member's_sign": {"agree": 3, "disagree": 0}, "on_each_pair's_order": {"agree": 3, "disagree": 0}, "mean_difference": 0.863, "mean_absolute_difference_as_percent_of_the_mean_size": 27.8, "mean_absolute_difference_in_changes_between_members_as_percent_of_their_mean_size": 4.2}}}, {"quantity": "the barrier to uniform reversal by the layered hexagonal structure, in meV per formula unit", "methods_and_checks": ["DFT, from structures that the learned potential PET-MAD proposed. Each semilocal functional has its own relaxations, and any other method is a single point on those of r²SCAN+rVV10. A film is a bulk cell, strained from its own composition's stress-free wurtzite phase. A barrier is its top over the starting state, so it leaves out the larger climb from any lower structure on the way. Barriers have no measured values. The nearest checks against measurements follow, for r²SCAN+rVV10. The steepest slope of a uniform reversal's energy against its polarisation, in stress-free cells, against alloy films' coercive fields: 4.0 times as large on 9 values (mark 50%). This missed our marks. In clamped AlScN it's 6 times. Films switch by nuclei and moving walls. That slope's relative changes, against those of coercive fields: the changes are 39% off; 12 of 14 go the right way. This met our marks."], "members": [{"member": "n = 0 (Al48N48)", "r²SCAN+rVV10": 707.7, "r²SCAN": 707.1, "PBEsol": 664.0, "LDA": 685.1, "HSE06": 700.5, "RPA@r²SCAN": 699.9}, {"member": "n = 4 (Al40Mg4Ti4N48)", "r²SCAN+rVV10": 567.2, "r²SCAN": 568.4, "PBEsol": 526.4, "LDA": 538.6, "HSE06": 560.5}, {"member": "n = 8 (Al32Mg8Ti8N48)", "r²SCAN+rVV10": 499.5, "r²SCAN": 503.5, "PBEsol": 460.6, "LDA": 465.2, "HSE06": 495.0}], "agreement": {"margin": 2.0, "all methods": {"on_each_member's_sign": {"agree": 3, "disagree": 0}, "on_each_pair's_order": {"agree": 3, "disagree": 0}}, "r²SCAN against r²SCAN+rVV10": {"on_each_member's_sign": {"agree": 3, "disagree": 0}, "on_each_pair's_order": {"agree": 3, "disagree": 0}, "mean_difference": 1.53, "mean_absolute_difference_as_percent_of_the_mean_size": 0.3, "mean_absolute_difference_in_changes_between_members_as_percent_of_their_mean_size": 2.2}, "PBEsol against r²SCAN+rVV10": {"on_each_member's_sign": {"agree": 3, "disagree": 0}, "on_each_pair's_order": {"agree": 3, "disagree": 0}, "mean_difference": -41.1, "mean_absolute_difference_as_percent_of_the_mean_size": 7.0, "mean_absolute_difference_in_changes_between_members_as_percent_of_their_mean_size": 2.3}, "LDA against r²SCAN+rVV10": {"on_each_member's_sign": {"agree": 3, "disagree": 0}, "on_each_pair's_order": {"agree": 3, "disagree": 0}, "mean_difference": -28.5, "mean_absolute_difference_as_percent_of_the_mean_size": 4.8, "mean_absolute_difference_in_changes_between_members_as_percent_of_their_mean_size": 5.6}, "HSE06 against r²SCAN+rVV10": {"on_each_member's_sign": {"agree": 3, "disagree": 0}, "on_each_pair's_order": {"agree": 3, "disagree": 0}, "mean_difference": -6.13, "mean_absolute_difference_as_percent_of_the_mean_size": 1.0, "mean_absolute_difference_in_changes_between_members_as_percent_of_their_mean_size": 1.3}}}, {"quantity": "the barrier on the lowest free path found, in meV per formula unit", "methods_and_checks": ["DFT, from structures that the learned potential PET-MAD proposed. Each semilocal functional has its own relaxations, and any other method is a single point on those of r²SCAN+rVV10. A film is a bulk cell, strained from its own composition's stress-free wurtzite phase. A barrier is its top over the starting state, so it leaves out the larger climb from any lower structure on the way. On a free path the rows of atoms needn't reverse in step, so its barrier depends on the cell's size. The main method is r²SCAN+rVV10. The other methods have only the saddle that is highest in the main one. Barriers have no measured values. The nearest checks against measurements follow, for r²SCAN+rVV10. The steepest slope of a uniform reversal's energy against its polarisation, in stress-free cells, against alloy films' coercive fields: 4.0 times as large on 9 values (mark 50%). This missed our marks. In clamped AlScN it's 6 times. Films switch by nuclei and moving walls. That slope's relative changes, against those of coercive fields: the changes are 39% off; 12 of 14 go the right way. This met our marks."], "members": [{"member": "n = 0 (Al48N48)", "r²SCAN+rVV10": 110.5, "r²SCAN": 105.8, "PBEsol": 108.6, "LDA": 113.0, "HSE06": 106.9}, {"member": "n = 4 (Al40Mg4Ti4N48)", "r²SCAN+rVV10": 90.8, "r²SCAN": 86.1, "PBEsol": 89.2, "LDA": 93.3, "HSE06": 86.4}, {"member": "n = 8 (Al32Mg8Ti8N48)", "r²SCAN+rVV10": 83.6, "r²SCAN": 80.3, "PBEsol": 80.0, "LDA": 83.0, "HSE06": 79.2}], "agreement": {"margin": 2.0, "all methods": {"on_each_member's_sign": {"agree": 3, "disagree": 0}, "on_each_pair's_order": {"agree": 3, "disagree": 0}}, "r²SCAN against r²SCAN+rVV10": {"on_each_member's_sign": {"agree": 3, "disagree": 0}, "on_each_pair's_order": {"agree": 3, "disagree": 0}, "mean_difference": -4.23, "mean_absolute_difference_as_percent_of_the_mean_size": 4.5, "mean_absolute_difference_in_changes_between_members_as_percent_of_their_mean_size": 5.2}, "PBEsol against r²SCAN+rVV10": {"on_each_member's_sign": {"agree": 3, "disagree": 0}, "on_each_pair's_order": {"agree": 3, "disagree": 0}, "mean_difference": -2.37, "mean_absolute_difference_as_percent_of_the_mean_size": 2.5, "mean_absolute_difference_in_changes_between_members_as_percent_of_their_mean_size": 7.4}, "LDA against r²SCAN+rVV10": {"on_each_member's_sign": {"agree": 3, "disagree": 0}, "on_each_pair's_order": {"agree": 3, "disagree": 0}, "mean_difference": 1.47, "mean_absolute_difference_as_percent_of_the_mean_size": 2.0, "mean_absolute_difference_in_changes_between_members_as_percent_of_their_mean_size": 11.5}, "HSE06 against r²SCAN+rVV10": {"on_each_member's_sign": {"agree": 3, "disagree": 0}, "on_each_pair's_order": {"agree": 3, "disagree": 0}, "mean_difference": -4.13, "mean_absolute_difference_as_percent_of_the_mean_size": 4.4, "mean_absolute_difference_in_changes_between_members_as_percent_of_their_mean_size": 3.0}}}, {"quantity": "the polarisation that reverses by the layered hexagonal structure, in μC/cm²", "methods_and_checks": ["DFT, from structures that the learned potential PET-MAD proposed. Each semilocal functional has its own relaxations, and any other method is a single point on those of r²SCAN+rVV10. A film is a bulk cell, strained from its own composition's stress-free wurtzite phase. The nearest checks against measurements follow, for r²SCAN+rVV10. The polarisation, against the remanent one of AlScN, AlBN, AlYN, AlGdN, GaScN and ZnMgO films: 7% off on 15 values (mark 10%); the changes are 37% off; 6 of 6 go the right way. This met our marks."], "members": [{"member": "n = 0 (Al48N48)", "r²SCAN+rVV10": 149.8, "r²SCAN": 149.4, "PBEsol": 149.0, "LDA": 151.7}, {"member": "n = 4 (Al40Mg4Ti4N48)", "r²SCAN+rVV10": 144.6, "r²SCAN": 144.2, "PBEsol": 143.9, "LDA": 146.3}, {"member": "n = 8 (Al32Mg8Ti8N48)", "r²SCAN+rVV10": 140.3, "r²SCAN": 139.9, "PBEsol": 139.6, "LDA": 141.8}], "agreement": {"margin": 0.3, "all methods": {"on_each_member's_sign": {"agree": 3, "disagree": 0}, "on_each_pair's_order": {"agree": 3, "disagree": 0}}, "r²SCAN against r²SCAN+rVV10": {"on_each_member's_sign": {"agree": 3, "disagree": 0}, "on_each_pair's_order": {"agree": 3, "disagree": 0}, "mean_difference": -0.4, "mean_absolute_difference_as_percent_of_the_mean_size": 0.3, "mean_absolute_difference_in_changes_between_members_as_percent_of_their_mean_size": 0.0}, "PBEsol against r²SCAN+rVV10": {"on_each_member's_sign": {"agree": 3, "disagree": 0}, "on_each_pair's_order": {"agree": 3, "disagree": 0}, "mean_difference": -0.733, "mean_absolute_difference_as_percent_of_the_mean_size": 0.5, "mean_absolute_difference_in_changes_between_members_as_percent_of_their_mean_size": 1.1}, "LDA against r²SCAN+rVV10": {"on_each_member's_sign": {"agree": 3, "disagree": 0}, "on_each_pair's_order": {"agree": 3, "disagree": 0}, "mean_difference": 1.7, "mean_absolute_difference_as_percent_of_the_mean_size": 1.2, "mean_absolute_difference_in_changes_between_members_as_percent_of_their_mean_size": 4.2}}}]}